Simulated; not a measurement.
{"formula": "BaSr2As4", "space_group": "Fdd2", "property": "electronic permittivity and Born charges", "method": {"name": "HSE06 perturbation theory, with the ions held, on the structure from r²SCAN+rVV10", "program": "dft", "known_error": "In our tests of HSE06 on 19 crystals without moments, the electronic permittivity was typically 2% from the measured one, and at worst 35% too low."}, "notes": ["The indices and the reflectance, at normal incidence, hold well below the gap and above the vibrations, and the polarisability is by Clausius and Mossotti's relation. A single permittivity is a mean over directions, and the single index and the reflectance follow from the mean electronic permittivity. The principal indices are listed lowest first, and the birefringence is their spread.", "Tensors have x along a and y in the plane of a and b, and a Born tensor is that of the atom at its site's listed position, with a row for each direction of the field. An element's sites are numbered in the structure's order.", "The structure's stability wasn't tested in HSE06."], "caution": "Some of these results are doubtful; see the notes after them.", "values": {"electronic_permittivity": 9.17, "refractive_index": 3.03, "principal_refractive_indices": [2.783, 2.921, 3.352], "birefringence": 0.569, "reflectance_below_the_gap": 0.254, "electronic_polarisability_Å3_per_formula_unit": 36.4, "electronic_permittivity_tensor": [[11.2, 0, 0], [0, 8.53, 0], [0, 0, 7.74]], "born_charges_e": [{"site": "Ba", "mean": 2.37, "tensor": [[1.74, -1.28, 0], [-0.38, 2.57, 0], [0, 0, 2.8]]}, {"site": "Sr", "mean": 2.38, "tensor": [[2.51, 0.14, 0.53], [-0.28, 2.53, 0.22], [0.3, 0.39, 2.1]]}, {"site": "As1", "mean": -2.53, "tensor": [[-2.78, 0.69, -0.81], [0.32, -2.69, 0.35], [-0.11, 0.15, -2.14]]}, {"site": "As2", "mean": -1.03, "tensor": [[-0.6, 0.71, -0.6], [0.2, -1.13, -0.56], [-0.41, -0.53, -1.36]]}]}, "structure": {"cell": {"a": 14.885, "b": 18.065, "c": 6.208}, "sites": [["Ba", "8a", 0, 0, 0], ["Sr", "16b", 0.0024, 0.166, 0.4804], ["As", "16b", 0.0819, 0.3278, 0.5015], ["As", "16b", 0.087, 0.4971, 1.0029]], "relaxed_in": "r²SCAN+rVV10", "starting_structure": "a calculated one, made by putting other elements into a structure from the Materials Project or the Crystallography Open Database and relaxing it with the learned potential PET-OMat"}, "ground_state": {"method": "r²SCAN+rVV10", "program": "dft", "energy_above_hull_meV_per_atom": 12, "magnetic_order": "none"}, "notes_on_the_results": {"notes": ["Where the gap without exact exchange is narrow or closed, as it is here, HSE06's electronic permittivity can be far off.", "The remaining notes are on the crystal's structure and ground state.", "At its size, the gap in r²SCAN+rVV10 is typically 20 to 40% too narrow, by our tests, and can be under half the real one."]}, "run_times": {"this_property": ["HSE06 single point (14 atoms, 24 k-points): 55 s on 16 vCPUs (Intel Xeon).", "HSE06 DFPT permittivity and Born charges with their ground state (14 atoms, 24 k-points, further k-points of its own for the field's response): 4.4 min on 32 vCPUs (AMD EPYC).", "Together these used 2.6 vCPU-hours."]}}